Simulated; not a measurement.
{"formula": "Cs2AuCl", "space_group": "Cmcm", "property": "band gap", "method": {"name": "HSE06, without phonons or spin–orbit coupling, but for the values that name the coupling", "program": "dft", "known_error": "In our tests on 27 semiconductors to which it gave under 1 eV, HSE06 missed the measured gap by 0.2 eV on average."}, "notes": ["HSE06's band edges were sought on its k-mesh, at points where the ground state's bands lie at or near their edges, and where its own levels pointed to a narrower gap. So a place that symmetry doesn't fix is usually taken from those bands, and is only rough.", "The change that spin–orbit coupling makes to the gap is from HSE06 made self-consistent with it.", "Coordinates of k are in the reciprocal axes of the conventional cell."], "values": {"band_gap_eV": 0.88, "gap_type": "direct", "valence_top_at": "near k = (0.5, 0, 0)", "conduction_bottom_at": "near k = (0.5, 0, 0)", "least_direct_gap_eV": 0.88, "band_gap_with_spin_orbit_eV": 0.89, "least_direct_gap_with_spin_orbit_eV": 0.89}, "structure": {"cell": {"a": 4.954, "b": 26.715, "c": 4.865}, "sites": [["Cs", "4c", 0, 0.0648, 0.25], ["Cs", "4c", 0, 0.319, 0.25], ["Au", "4c", 0, 0.4682, 0.25], ["Cl", "4c", 0, 0.191, 0.25]], "relaxed_in": "r²SCAN+rVV10", "starting_structure": "a calculated one from the Alexandria database"}, "ground_state": {"method": "r²SCAN+rVV10", "program": "dft", "energy_above_hull_meV_per_atom": 34, "band_gap_eV": 0.83, "band_gap_with_spin_orbit_eV": 0.83, "magnetic_order": "none"}, "notes_on_the_results": {"notes": ["The valence bands are as high at the zone-boundary point k = (0.5, 0.5, 0), to within 0.01 eV."]}, "run_times": {"this_property": ["HSE06 single point with band energies, 2 runs (8 atoms): 8 s (20 k-points, bands at 2 k-points) and 22 s (60 k-points, bands at 5 k-points) on 16 vCPUs (AMD EPYC).", "HSE06+SOC single point with band energies (8 atoms, 20 k-points, bands at 2 k-points): 2.7 min on 16 vCPUs (Intel Xeon).", "Together these used 51 vCPU-minutes."]}}